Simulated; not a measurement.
{"series": "on α-cristobalite SiO₂(101) with 4.9 single silanols per nm²: first MEt₃ binds at O–H and loses Et as C₂H₆; and in this step O₃ enters the grafted atom's bond to Et", "what_changes": "the central atom M", "about": "These values are gathered from the members' own records, and the series may have further members that aren't given here. A pair of members is compared in the methods that have both. The methods disagree on it if two put it in opposite orders, each by more than any stated margin, and it's otherwise too close to tell if one is within that margin. Signs are counted likewise. A percentage is null where the mean size is within the margin. Agreement between methods doesn't show that they're right.", "quantities": [{"quantity": "the barrier from the lowest earlier minimum on the surface to the saddle, in eV", "methods_and_checks": [{"for": ["Al", "In"], "about": "Plane-wave PAW DFT on slabs in the DFT code, with no zero-point terms. A learned potential proposed the structures, r²SCAN+rVV10 converged them, and any other method is a single point on those. This sort of step hasn't been checked against measurements. Where 17 of our saddles' energies from the gas were set against experiments, mostly for small molecules on silicon and metals, r²SCAN+rVV10 was off by 0.38 eV on average (70% of their mean size), and too low in 16. On the same structures the error was 0.30 eV (55%) in rev-vdW-DF2, 0.28 eV (51%) in RPBE. RPBE has no dispersion term, so can put a state that dispersion binds, as it does a large adsorbed molecule, far too high. The methods' agreement is therefore also counted without it. A value “on a cluster” is a hybrid's on the slab, corrected to the named method on a cluster that is cut from it, and so isn't independent of that hybrid's."}, {"for": ["B", "Ga"], "about": "Plane-wave PAW DFT on slabs in the DFT code, with no zero-point terms. A learned potential proposed the structures, r²SCAN+rVV10 converged them, and any other method is a single point on those. This sort of step hasn't been checked against measurements. Where 17 of our saddles' energies from the gas were set against experiments, mostly for small molecules on silicon and metals, r²SCAN+rVV10 was off by 0.38 eV on average (70% of their mean size), and too low in 16. On the same structures the error was 0.30 eV (55%) in rev-vdW-DF2, 0.28 eV (51%) in RPBE. RPBE has no dispersion term, so can put a state that dispersion binds, as it does a large adsorbed molecule, far too high. The methods' agreement is therefore also counted without it."}], "members": [{"member": "Al", "note": "Its own record lists a doubt. The program warned of one of its states in rev-vdW-DF2 and RPBE.", "r²SCAN+rVV10": 0.22, "HSE06-D3(BJ)": 0.16, "rev-vdW-DF2": 0.2, "RPBE": 0.11}, {"member": "B", "note": "No path was found."}, {"member": "Ga", "note": "Its own record lists a doubt. Its path starts with one bond already parted, for which no saddle was located.", "r²SCAN+rVV10": 0.03, "HSE06-D3(BJ)": 0.06, "rev-vdW-DF2": 0.0, "RPBE": 0.05, "ωB97M-V": 0.05}, {"member": "In", "note": "Its own record lists a doubt.", "r²SCAN+rVV10": 0.16, "HSE06-D3(BJ)": 0.28, "rev-vdW-DF2": 0.04, "RPBE": 0.14, "ωB97M-V": 0.27}], "agreement": {"margin": 0.03, "all methods but RPBE": {"on_each_member's_sign": {"agree": 2, "disagree": 0, "too_close_to_tell": 1}, "on_each_pair's_order": {"agree": 2, "disagree": 1}}, "all methods": {"on_each_member's_sign": {"agree": 2, "disagree": 0, "too_close_to_tell": 1}, "on_each_pair's_order": {"agree": 2, "disagree": 1}}, "HSE06-D3(BJ) against r²SCAN+rVV10": {"on_each_member's_sign": {"agree": 2, "disagree": 0, "too_close_to_tell": 1}, "on_each_pair's_order": {"agree": 2, "disagree": 1}, "mean_difference": 0.03, "mean_absolute_difference_as_percent_of_the_mean_size": 51.2, "mean_absolute_difference_in_changes_between_members_as_percent_of_their_mean_size": 94.7}, "rev-vdW-DF2 against r²SCAN+rVV10": {"on_each_member's_sign": {"agree": 2, "disagree": 0, "too_close_to_tell": 1}, "on_each_pair's_order": {"agree": 3, "disagree": 0}, "mean_difference": -0.0567, "mean_absolute_difference_as_percent_of_the_mean_size": 41.5, "mean_absolute_difference_in_changes_between_members_as_percent_of_their_mean_size": 52.6}, "ωB97M-V against r²SCAN+rVV10": {"on_each_member's_sign": {"agree": 1, "disagree": 0, "too_close_to_tell": 1}, "on_each_pair's_order": {"agree": 1, "disagree": 0}, "mean_difference": 0.065, "mean_absolute_difference_as_percent_of_the_mean_size": 68.4, "mean_absolute_difference_in_changes_between_members_as_percent_of_their_mean_size": 69.2}, "RPBE against r²SCAN+rVV10": {"on_each_member's_sign": {"agree": 2, "disagree": 0, "too_close_to_tell": 1}, "on_each_pair's_order": {"agree": 2, "disagree": 0, "too_close_to_tell": 1}, "mean_difference": -0.0367, "mean_absolute_difference_as_percent_of_the_mean_size": 36.6, "mean_absolute_difference_in_changes_between_members_as_percent_of_their_mean_size": 68.4}}}, {"quantity": "the largest rise on the whole way from the reactants to the products, any desorption included, in eV", "methods_and_checks": [{"for": ["Al", "In"], "about": "Plane-wave PAW DFT on slabs in the DFT code, with no zero-point terms. A learned potential proposed the structures, r²SCAN+rVV10 converged them, and any other method is a single point on those. This sort of step hasn't been checked against measurements. Where 17 of our saddles' energies from the gas were set against experiments, mostly for small molecules on silicon and metals, r²SCAN+rVV10 was off by 0.38 eV on average (70% of their mean size), and too low in 16. On the same structures the error was 0.30 eV (55%) in rev-vdW-DF2, 0.28 eV (51%) in RPBE. RPBE has no dispersion term, so can put a state that dispersion binds, as it does a large adsorbed molecule, far too high. The methods' agreement is therefore also counted without it. A value “on a cluster” is a hybrid's on the slab, corrected to the named method on a cluster that is cut from it, and so isn't independent of that hybrid's."}, {"for": ["B", "Ga"], "about": "Plane-wave PAW DFT on slabs in the DFT code, with no zero-point terms. A learned potential proposed the structures, r²SCAN+rVV10 converged them, and any other method is a single point on those. This sort of step hasn't been checked against measurements. Where 17 of our saddles' energies from the gas were set against experiments, mostly for small molecules on silicon and metals, r²SCAN+rVV10 was off by 0.38 eV on average (70% of their mean size), and too low in 16. On the same structures the error was 0.30 eV (55%) in rev-vdW-DF2, 0.28 eV (51%) in RPBE. RPBE has no dispersion term, so can put a state that dispersion binds, as it does a large adsorbed molecule, far too high. The methods' agreement is therefore also counted without it."}], "members": [{"member": "Al", "note": "Its own record lists a doubt. The program warned of one of its states in rev-vdW-DF2 and RPBE.", "r²SCAN+rVV10": 0.22, "HSE06-D3(BJ)": 0.16, "rev-vdW-DF2": 0.2, "RPBE": 0.11}, {"member": "B", "note": "No path was found."}, {"member": "Ga", "note": "Its own record lists a doubt. Its path starts with one bond already parted, for which no saddle was located.", "r²SCAN+rVV10": 0.03, "HSE06-D3(BJ)": 0.06, "rev-vdW-DF2": 0.0, "RPBE": 0.05, "ωB97M-V": 0.05}, {"member": "In", "note": "Its own record lists a doubt.", "r²SCAN+rVV10": 0.16, "HSE06-D3(BJ)": 0.28, "rev-vdW-DF2": 0.04, "RPBE": 0.14, "ωB97M-V": 0.27}], "agreement": {"margin": 0.03, "all methods but RPBE": {"on_each_member's_sign": {"agree": 2, "disagree": 0, "too_close_to_tell": 1}, "on_each_pair's_order": {"agree": 2, "disagree": 1}}, "all methods": {"on_each_member's_sign": {"agree": 2, "disagree": 0, "too_close_to_tell": 1}, "on_each_pair's_order": {"agree": 2, "disagree": 1}}, "HSE06-D3(BJ) against r²SCAN+rVV10": {"on_each_member's_sign": {"agree": 2, "disagree": 0, "too_close_to_tell": 1}, "on_each_pair's_order": {"agree": 2, "disagree": 1}, "mean_difference": 0.03, "mean_absolute_difference_as_percent_of_the_mean_size": 51.2, "mean_absolute_difference_in_changes_between_members_as_percent_of_their_mean_size": 94.7}, "rev-vdW-DF2 against r²SCAN+rVV10": {"on_each_member's_sign": {"agree": 2, "disagree": 0, "too_close_to_tell": 1}, "on_each_pair's_order": {"agree": 3, "disagree": 0}, "mean_difference": -0.0567, "mean_absolute_difference_as_percent_of_the_mean_size": 41.5, "mean_absolute_difference_in_changes_between_members_as_percent_of_their_mean_size": 52.6}, "ωB97M-V against r²SCAN+rVV10": {"on_each_member's_sign": {"agree": 1, "disagree": 0, "too_close_to_tell": 1}, "on_each_pair's_order": {"agree": 1, "disagree": 0}, "mean_difference": 0.065, "mean_absolute_difference_as_percent_of_the_mean_size": 68.4, "mean_absolute_difference_in_changes_between_members_as_percent_of_their_mean_size": 69.2}, "RPBE against r²SCAN+rVV10": {"on_each_member's_sign": {"agree": 2, "disagree": 0, "too_close_to_tell": 1}, "on_each_pair's_order": {"agree": 2, "disagree": 0, "too_close_to_tell": 1}, "mean_difference": -0.0367, "mean_absolute_difference_as_percent_of_the_mean_size": 36.6, "mean_absolute_difference_in_changes_between_members_as_percent_of_their_mean_size": 68.4}}}, {"quantity": "the saddle's energy from the gas, in eV", "methods_and_checks": [{"for": ["Al", "In"], "about": "Plane-wave PAW DFT on slabs in the DFT code, with no zero-point terms. A learned potential proposed the structures, r²SCAN+rVV10 converged them, and any other method is a single point on those. This sort of step hasn't been checked against measurements. Where 17 of our saddles' energies from the gas were set against experiments, mostly for small molecules on silicon and metals, r²SCAN+rVV10 was off by 0.38 eV on average (70% of their mean size), and too low in 16. On the same structures the error was 0.30 eV (55%) in rev-vdW-DF2, 0.28 eV (51%) in RPBE. RPBE has no dispersion term, so can put a state that dispersion binds, as it does a large adsorbed molecule, far too high. The methods' agreement is therefore also counted without it. A value “on a cluster” is a hybrid's on the slab, corrected to the named method on a cluster that is cut from it, and so isn't independent of that hybrid's."}, {"for": ["B", "Ga"], "about": "Plane-wave PAW DFT on slabs in the DFT code, with no zero-point terms. A learned potential proposed the structures, r²SCAN+rVV10 converged them, and any other method is a single point on those. This sort of step hasn't been checked against measurements. Where 17 of our saddles' energies from the gas were set against experiments, mostly for small molecules on silicon and metals, r²SCAN+rVV10 was off by 0.38 eV on average (70% of their mean size), and too low in 16. On the same structures the error was 0.30 eV (55%) in rev-vdW-DF2, 0.28 eV (51%) in RPBE. RPBE has no dispersion term, so can put a state that dispersion binds, as it does a large adsorbed molecule, far too high. The methods' agreement is therefore also counted without it."}], "members": [{"member": "Al", "note": "Its own record lists a doubt. The program warned of one of its states in rev-vdW-DF2 and RPBE.", "r²SCAN+rVV10": -1.38, "HSE06-D3(BJ)": -1.08, "rev-vdW-DF2": -1.04, "RPBE": -0.75}, {"member": "B", "note": "No path was found."}, {"member": "Ga", "note": "Its own record lists a doubt. Its path starts with one bond already parted, for which no saddle was located.", "r²SCAN+rVV10": -1.15, "HSE06-D3(BJ)": -0.79, "rev-vdW-DF2": -0.71, "RPBE": -0.32, "ωB97M-V": -0.81}, {"member": "In", "note": "Its own record lists a doubt.", "r²SCAN+rVV10": -1.1, "HSE06-D3(BJ)": -0.66, "rev-vdW-DF2": -0.68, "RPBE": -0.26, "ωB97M-V": -0.71}], "agreement": {"margin": 0.03, "all methods but RPBE": {"on_each_member's_sign": {"agree": 3, "disagree": 0}, "on_each_pair's_order": {"agree": 2, "disagree": 0, "too_close_to_tell": 1}}, "all methods": {"on_each_member's_sign": {"agree": 3, "disagree": 0}, "on_each_pair's_order": {"agree": 2, "disagree": 0, "too_close_to_tell": 1}}, "HSE06-D3(BJ) against r²SCAN+rVV10": {"on_each_member's_sign": {"agree": 3, "disagree": 0}, "on_each_pair's_order": {"agree": 3, "disagree": 0}, "mean_difference": 0.367, "mean_absolute_difference_as_percent_of_the_mean_size": 30.3, "mean_absolute_difference_in_changes_between_members_as_percent_of_their_mean_size": 50.0}, "rev-vdW-DF2 against r²SCAN+rVV10": {"on_each_member's_sign": {"agree": 3, "disagree": 0}, "on_each_pair's_order": {"agree": 2, "disagree": 0, "too_close_to_tell": 1}, "mean_difference": 0.4, "mean_absolute_difference_as_percent_of_the_mean_size": 33.1, "mean_absolute_difference_in_changes_between_members_as_percent_of_their_mean_size": 35.7}, "ωB97M-V against r²SCAN+rVV10": {"on_each_member's_sign": {"agree": 2, "disagree": 0}, "on_each_pair's_order": {"agree": 1, "disagree": 0}, "mean_difference": 0.365, "mean_absolute_difference_as_percent_of_the_mean_size": 32.4, "mean_absolute_difference_in_changes_between_members_as_percent_of_their_mean_size": 100.0}, "RPBE against r²SCAN+rVV10": {"on_each_member's_sign": {"agree": 3, "disagree": 0}, "on_each_pair's_order": {"agree": 3, "disagree": 0}, "mean_difference": 0.767, "mean_absolute_difference_as_percent_of_the_mean_size": 63.4, "mean_absolute_difference_in_changes_between_members_as_percent_of_their_mean_size": 75.0}}}, {"quantity": "the adsorption energy, in eV", "methods_and_checks": [{"for": ["Al", "In"], "about": "Plane-wave PAW DFT on slabs in the DFT code, with no zero-point terms. A learned potential proposed the structures, r²SCAN+rVV10 converged them, and any other method is a single point on those. This sort of step hasn't been checked against measurements. Where 17 of our saddles' energies from the gas were set against experiments, mostly for small molecules on silicon and metals, r²SCAN+rVV10 was off by 0.38 eV on average (70% of their mean size), and too low in 16. On the same structures the error was 0.30 eV (55%) in rev-vdW-DF2, 0.28 eV (51%) in RPBE. RPBE has no dispersion term, so can put a state that dispersion binds, as it does a large adsorbed molecule, far too high. The methods' agreement is therefore also counted without it. A value “on a cluster” is a hybrid's on the slab, corrected to the named method on a cluster that is cut from it, and so isn't independent of that hybrid's."}, {"for": ["B"], "about": "Plane-wave PAW DFT on slabs in the DFT code, with no zero-point terms. A learned potential proposed the structures, r²SCAN+rVV10 converged them, and any other method is a single point on those. This sort of step hasn't been checked against measurements. Where 17 of our saddles' energies from the gas were set against experiments, mostly for small molecules on silicon and metals, r²SCAN+rVV10 was off by 0.38 eV on average (70% of their mean size), and too low in 16. On the same structures the error was 0.30 eV (55%) in rev-vdW-DF2, 0.28 eV (51%) in RPBE. RPBE has no dispersion term, so can put a state that dispersion binds, as it does a large adsorbed molecule, far too high. The methods' agreement is therefore also counted without it."}], "members": [{"member": "Al", "note": "Its own record lists a doubt. In its adsorbed state the surface is already a radical, so the gas has begun to react.", "r²SCAN+rVV10": -1.6, "HSE06-D3(BJ)": -1.24, "rev-vdW-DF2": -1.25, "RPBE": -0.86}, {"member": "B", "note": "Its own record lists a doubt. In its adsorbed state the surface is already a radical, so the gas has begun to react.", "r²SCAN+rVV10": -1.01, "HSE06-D3(BJ)": -0.59, "rev-vdW-DF2": -0.8, "RPBE": -0.44, "ωB97M-V": -0.4}, {"member": "In", "note": "Its own record lists a doubt. In its adsorbed state the surface is already a radical, so the gas has begun to react.", "r²SCAN+rVV10": -1.26, "HSE06-D3(BJ)": -0.94, "rev-vdW-DF2": -0.72, "RPBE": -0.41, "ωB97M-V": -0.97}], "agreement": {"margin": 0.03, "all methods but RPBE": {"on_each_member's_sign": {"agree": 3, "disagree": 0}, "on_each_pair's_order": {"agree": 2, "disagree": 1}}, "all methods": {"on_each_member's_sign": {"agree": 3, "disagree": 0}, "on_each_pair's_order": {"agree": 2, "disagree": 1}}, "HSE06-D3(BJ) against r²SCAN+rVV10": {"on_each_member's_sign": {"agree": 3, "disagree": 0}, "on_each_pair's_order": {"agree": 3, "disagree": 0}, "mean_difference": 0.367, "mean_absolute_difference_as_percent_of_the_mean_size": 28.4, "mean_absolute_difference_in_changes_between_members_as_percent_of_their_mean_size": 16.9}, "rev-vdW-DF2 against r²SCAN+rVV10": {"on_each_member's_sign": {"agree": 3, "disagree": 0}, "on_each_pair's_order": {"agree": 2, "disagree": 1}, "mean_difference": 0.367, "mean_absolute_difference_as_percent_of_the_mean_size": 28.4, "mean_absolute_difference_in_changes_between_members_as_percent_of_their_mean_size": 55.9}, "ωB97M-V against r²SCAN+rVV10": {"on_each_member's_sign": {"agree": 2, "disagree": 0}, "on_each_pair's_order": {"agree": 1, "disagree": 0}, "mean_difference": 0.45, "mean_absolute_difference_as_percent_of_the_mean_size": 39.6, "mean_absolute_difference_in_changes_between_members_as_percent_of_their_mean_size": 128.0}, "RPBE against r²SCAN+rVV10": {"on_each_member's_sign": {"agree": 3, "disagree": 0}, "on_each_pair's_order": {"agree": 2, "disagree": 0, "too_close_to_tell": 1}, "mean_difference": 0.72, "mean_absolute_difference_as_percent_of_the_mean_size": 55.8, "mean_absolute_difference_in_changes_between_members_as_percent_of_their_mean_size": 47.5}}}, {"quantity": "the reaction energy, in eV", "methods_and_checks": [{"for": ["Al", "In"], "about": "Plane-wave PAW DFT on slabs in the DFT code, with no zero-point terms. A learned potential proposed the structures, r²SCAN+rVV10 converged them, and any other method is a single point on those. This sort of step hasn't been checked against measurements. Where 17 of our saddles' energies from the gas were set against experiments, mostly for small molecules on silicon and metals, r²SCAN+rVV10 was off by 0.38 eV on average (70% of their mean size), and too low in 16. On the same structures the error was 0.30 eV (55%) in rev-vdW-DF2, 0.28 eV (51%) in RPBE. RPBE has no dispersion term, so can put a state that dispersion binds, as it does a large adsorbed molecule, far too high. The methods' agreement is therefore also counted without it. A value “on a cluster” is a hybrid's on the slab, corrected to the named method on a cluster that is cut from it, and so isn't independent of that hybrid's."}, {"for": ["B", "Ga"], "about": "Plane-wave PAW DFT on slabs in the DFT code, with no zero-point terms. A learned potential proposed the structures, r²SCAN+rVV10 converged them, and any other method is a single point on those. This sort of step hasn't been checked against measurements. Where 17 of our saddles' energies from the gas were set against experiments, mostly for small molecules on silicon and metals, r²SCAN+rVV10 was off by 0.38 eV on average (70% of their mean size), and too low in 16. On the same structures the error was 0.30 eV (55%) in rev-vdW-DF2, 0.28 eV (51%) in RPBE. RPBE has no dispersion term, so can put a state that dispersion binds, as it does a large adsorbed molecule, far too high. The methods' agreement is therefore also counted without it."}], "members": [{"member": "Al", "note": "Its own record lists a doubt.", "r²SCAN+rVV10": -4.12, "HSE06-D3(BJ)": -4.02, "rev-vdW-DF2": -3.8, "RPBE": -3.06}, {"member": "B", "note": "Its own record lists a doubt.", "r²SCAN+rVV10": -3.66, "HSE06-D3(BJ)": -3.6, "rev-vdW-DF2": -3.35, "RPBE": -2.76, "ωB97M-V": -3.84}, {"member": "Ga", "note": "Its own record lists a doubt. In RPBE another of its products lies lower.", "r²SCAN+rVV10": -3.45, "HSE06-D3(BJ)": -3.39, "rev-vdW-DF2": -3.11, "RPBE": -2.47, "ωB97M-V": -3.6}, {"member": "In", "note": "Its own record lists a doubt.", "r²SCAN+rVV10": -3.42, "HSE06-D3(BJ)": -3.31, "rev-vdW-DF2": -3.01, "RPBE": -2.4, "ωB97M-V": -3.59}], "agreement": {"margin": 0.03, "all methods but RPBE": {"on_each_member's_sign": {"agree": 4, "disagree": 0}, "on_each_pair's_order": {"agree": 5, "disagree": 0, "too_close_to_tell": 1}}, "all methods": {"on_each_member's_sign": {"agree": 4, "disagree": 0}, "on_each_pair's_order": {"agree": 5, "disagree": 0, "too_close_to_tell": 1}}, "HSE06-D3(BJ) against r²SCAN+rVV10": {"on_each_member's_sign": {"agree": 4, "disagree": 0}, "on_each_pair's_order": {"agree": 5, "disagree": 0, "too_close_to_tell": 1}, "mean_difference": 0.0825, "mean_absolute_difference_as_percent_of_the_mean_size": 2.3, "mean_absolute_difference_in_changes_between_members_as_percent_of_their_mean_size": 8.2}, "rev-vdW-DF2 against r²SCAN+rVV10": {"on_each_member's_sign": {"agree": 4, "disagree": 0}, "on_each_pair's_order": {"agree": 5, "disagree": 0, "too_close_to_tell": 1}, "mean_difference": 0.345, "mean_absolute_difference_as_percent_of_the_mean_size": 9.4, "mean_absolute_difference_in_changes_between_members_as_percent_of_their_mean_size": 13.9}, "ωB97M-V against r²SCAN+rVV10": {"on_each_member's_sign": {"agree": 3, "disagree": 0}, "on_each_pair's_order": {"agree": 2, "disagree": 0, "too_close_to_tell": 1}, "mean_difference": -0.167, "mean_absolute_difference_as_percent_of_the_mean_size": 4.7, "mean_absolute_difference_in_changes_between_members_as_percent_of_their_mean_size": 12.5}, "RPBE against r²SCAN+rVV10": {"on_each_member's_sign": {"agree": 4, "disagree": 0}, "on_each_pair's_order": {"agree": 5, "disagree": 0, "too_close_to_tell": 1}, "mean_difference": 0.99, "mean_absolute_difference_as_percent_of_the_mean_size": 27.0, "mean_absolute_difference_in_changes_between_members_as_percent_of_their_mean_size": 22.5}}}]}